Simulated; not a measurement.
{"formula": "Cr2AlC", "space_group": "P6_3/mmc", "property": "the elastic constants, and the bulk, shear and Young's moduli", "method": {"name": "small strains, starting from the crystal as relaxed in revTPSS", "program": "VASP 6.6.1", "run_in": "revTPSS", "as_run": ["VASP strained the relaxed crystal, in revTPSS."], "in_general": "The cell is strained slightly along each independent direction, its atoms are relaxed, and the elastic constants are read from the stresses, in the ground state's own method and magnetic order. The moduli are Hill's means for a dense polycrystal at 0 K. They say how a perfect crystal gives at first, and nothing of when it yields or breaks. Our DFT code, VASP or ABINIT gives the forces and stresses, and our own scripts fit the constants to them. Outside our DFT code they also relax the atoms, and they correct VASP's stress for its cutoff."}, "notes": ["VASP strained the relaxed crystal, in revTPSS."], "structure": {"cell": {"a": 2.824, "c": 12.673}, "sites": [["Cr", "4f", "1/3", "2/3", 0.5851], ["Al", "2c", "1/3", "2/3", 0.25], ["C", "2a", 0, 0, 0]], "relaxed_in": "revTPSS", "starting_structure": "a calculated one from the Materials Project"}, "values": {"bulk_modulus_in_GPa": null, "shear_modulus_in_GPa": null, "Young's_modulus_in_GPa": null}, "notes_on_the_results": {"notes": ["Stiffness: no result. A strained cell's calculation didn't finish."]}, "run_times": {"this_calculation": ["The learned potential PET-OMat, finite-difference Hessian to precondition DFT's relaxation (16 atoms): 9 s on 4 vCPUs (Intel Xeon).", "VASP, revTPSS relaxation in a fixed cell for the elastic constants, unfinished (16 atoms, 1,200 k-points, spin-polarised): 5.0 h on 32 vCPUs (AMD EPYC).", "Together these used 160 vCPU-hours."]}}